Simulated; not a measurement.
{"formula": "CdZnSe2", "space_group": "P3m1", "property": "point defect", "of": {"defect": "Se vacancy", "site": ["Se", "1b", "1/3", "2/3", 0.8476]}, "method": {"name": "HSE06 supercell at one k-point, with the atoms held where r²SCAN+rVV10 left them after a search in PBEsol, and corrected for its size", "program": "VASP 6.6.1, with our DFT code for the band gap and the permittivities, and pydefect 0.10.1 for the correction", "known_error": "Seven anion vacancies' levels were 0.5 eV from measured ones on average."}, "notes": ["The remaining notes are on the crystal's structure and ground state.", "The gap in r²SCAN+rVV10 is typically 20 to 30% too narrow, by our tests."], "caution": "Some of these results are doubtful; see the notes after them.", "values": {"host_band_gap_eV": 1.76, "stable_charges": [2, 0], "further_charges_may_be_stable": true, "transition_levels": [{"charges": "+2/0", "above_valence_band_eV": 0.57, "below_conduction_band_eV": 1.19}]}, "structure": {"cell": {"a": 4.13, "c": 6.857}, "sites": [["Cd", "1a", 0, 0, 0], ["Zn", "1b", "1/3", "2/3", 0.492], ["Se", "1a", 0, 0, 0.3836], ["Se", "1b", "1/3", "2/3", 0.8476]], "relaxed_in": "r²SCAN+rVV10", "starting_structure": "a calculated one from the Open Quantum Materials Database"}, "ground_state": {"method": "r²SCAN+rVV10", "program": "our DFT code", "energy_above_hull_meV_per_atom": 29, "magnetic_order": "none"}, "notes_on_the_results": {"notes": ["Charges from +2 to 0 were calculated, in a supercell of 48 atoms whose images lie 10.7 Å apart. There, at one mean-value k-point, away from Γ, VASP relaxed eight defect structures with PBEsol, and then, with r²SCAN+rVV10, the best at each charge that the defect held. A relaxation stops, often at its first step in the second functional, once it is predicted to gain under 4 meV more in the first or 8 meV in the second, and that gain is counted. One that runs out of steps may have up to 50 meV left. The size correction (after Kumagai and Oba) uses a static permittivity of 9.5 to 9.7 by axis. Of two sites it is on the one that is lowest at a charge of +2, by 0.14 eV in PBEsol. Its other charges were started only there, and on another site its levels may differ.", "VASP then ran HSE06 on three of the defect's structures and on the perfect cell, with the atoms held. Those are the states that were stable in r²SCAN or might become so, and the hybrid hasn't tested any other charge. The valence-band top is the perfect cell's highest level, moved by r²SCAN's step from its k-point to the true top, and the gap of 1.8 eV is HSE06's by our DFT code.", "As the Fermi level rises through the gap, the defect's charge goes from +2 to 0. (+2/0) lies 0.57 eV above the valence-band top and 1.19 eV below the conduction-band bottom. It takes more than one electron at once (negative U), and there the charge +1 lies 0.46 eV higher. No negative state was found to be stable in the gap.", "Counting from the valence-band top, the study from r²SCAN+rVV10's energies, in the same gap, has (+2/0) at 0.36 eV.", "At a charge of +2, its nearest Zn (at first 2.44 Å away) moves about 0.6 Å outwards, and its 3 nearest Cd (at first 2.60 Å away) move about 0.45 Å outwards. At a charge of 0, its nearest Zn (at first 2.44 Å away) moves about 0.65 Å outwards, and its 3 nearest Cd (at first 2.60 Å away) move about 0.65 Å inwards.", "No run was made at a negative charge, since the search stops where PBEsol shows no level of the defect's own for more electrons, so such a state isn't ruled out.", "The remaining notes are on the crystal's structure and ground state.", "Another structure of this formula, one built by analogy in space group I-42d, lies 25 meV per atom below the crystal."]}, "run_times": {"this_property": ["Our DFT code, r²SCAN single point, 2 runs (4 atoms): 5 s (144 k-points) and 8 s (450 k-points) on 4 vCPUs (AMD EPYC).", "Our DFT code, r²SCAN single point with band energies, 2 runs (4 atoms, 144 k-points): 7 s (bands at 4 k-points) and 10 s (bands at 82 k-points) on 4 vCPUs (AMD EPYC).", "Our DFT code, HSE06 single point (4 atoms, 196 k-points): 22 s on 16 vCPUs (Intel Xeon).", "Our DFT code, r²SCAN single point with band energies (4 atoms, 240 k-points, bands at 4 k-points): 9 s on 4 vCPUs (Intel Xeon).", "Our DFT code, r²SCAN DFPT Γ-point phonons, permittivity and Born charges with their ground state (4 atoms, 288 k-points, 648-point k-mesh for the density and further k-points of its own for the field's response): 41 s on 16 vCPUs (Intel Xeon).", "pydefect, finite-size charge corrections, 9 runs: 2 to 3 s each on 4 vCPUs, summing to 22 s.", "Its runs, timed or not, include those on the perfect crystal, and the semilocal search for the defect's structures."]}}